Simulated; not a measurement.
{"formula": "ScZr6Co2", "space_group": "Immm", "property": "optical response and colour of a metal", "method": {"name": "r²SCAN", "program": "dft", "known_error": "In our tests on 21 metals, its reflectance near 633 nm missed the measured one by 4 percentage points in the median, but by 19 to 28 in copper, TiN and AuAl₂, and in an earlier test by 38 in VN."}, "notes": ["The spectrum is that of independent particles, without local fields or spin–orbit coupling. The free electrons' damping isn't calculated, but taken as 0.1 eV. The transitions between bands are smeared by 0.1 eV, and their lifetimes, which would smooth peaks and dips, are left out.", "A reflectance is a flat surface's at normal incidence, and the colour is that of its mirror reflection in daylight. They and ε are means over polarisations. The film is free-standing and has that mean ε, and the sunlight is AM1.5G. The sphere is far smaller than the wavelength, and a value for a range is a mean over photon energy.", "The lowest plasmon is taken as the first energy at which ε₁ rises through zero with an ε₂ under 2, or under 5 if that zero is sharp. The strongest peak of energy loss can lie far higher. Over 8 eV ε₁ often grazes zero, so the plasmon can be many eV wide, and another zero could have counted. Its energy hasn't been tested against measurement.", "The remaining notes are on the crystal's structure and ground state.", "r²SCAN puts the magnetic metals Cr, Fe and Co too low in energy beside many of their compounds, so one that has been made can seem unstable, most of all where that element is among its competing phases."], "structure": {"cell": {"a": 8.048, "b": 9.477, "c": 9.601}, "sites": [["Sc", "2a", 0, 0, 0], ["Sc", "2c", 0.5, 0.5, 0], ["Zr", "8l", 0, 0.2196, 0.2209], ["Zr", "8m", 0.2979, 0, 0.3079], ["Zr", "8n", 0.3074, 0.1989, 0], ["Co", "4g", 0, 0.3594, 0], ["Co", "4j", 0.5, 0, 0.1232]], "relaxed_in": "r²SCAN", "starting_structure": "a calculated one from the Alexandria database"}, "values": {"unscreened_plasma_energy_of_free_electrons_eV": 1.74, "polarisation_of_plasmon_and_onset": "none, as they are those of the mean ε", "lowest_plasmon_eV": 16.12, "interband_onset_eV": null, "reflectance_percent": {"450 nm": 55, "550 nm": 57, "633 nm": 57, "650 nm": 58}, "permittivity_at_633_nm": {"ε1": -1.9, "ε2": 22}, "interband_ε2": {"0.5 eV": 94, "0.75 eV": 64, "1 eV": 48, "1.25 eV": 37, "1.5 eV": 31, "2 eV": 22, "3 eV": 17, "5 eV": 8.3}, "plasmonic_quality_−ε1/ε2_at_633_nm": 0.09, "colour_CIELAB": {"L*": 80, "a*": -1, "b*": 1, "C*": 1}, "sunlight_absorbed_by_an_opaque_piece_percent": 39, "daylight_through_a_10_nm_film_percent": 20, "width_of_hyperbolic_range_eV": 0.0, "absorption_of_a_small_sphere_in_water_um2_per_um3": {"400 to 700 nm": 13, "700 to 1350 nm": 4.3}, "mean_interband_ε2_from_800_to_2500_nm": 51}, "ground_state": {"method": "r²SCAN", "program": "dft", "energy_above_hull_meV_per_atom": 127, "magnetic_order": "none"}, "notes_on_the_results": {"notes": ["The free electrons' plasma energy is 1.74 eV (1.7 along a, 1.7 along b and 1.8 along c). With the transitions between bands, the lowest plasmon lies at 16.12 eV, where the mean ε₁ rises through zero and ε₂, with the free electrons' part, is 0.52.", "The mean ε₂ of the transitions between bands is already over 1 at 0.3 eV, the lowest energy that is looked at, so no onset is given. A clear window, in which it stays under 1 just above the plasmon, is looked for only where the plasmon lies under 5 eV.", "At 633 nm, by axis, ε is 2.2 + 20i along a, −1.4 + 21i along b and −6.6 + 25i along c. Depending on the polarisation, it reflects 52% along a, 55% along b and 63% along c, a contrast of 11 points.", "The absorption of a small sphere of it in water has no strong, clear peak between 0.5 and 5 eV, but rises to 64 μm² per μm³ by 5 eV. The sphere's plasmon needs ε₁ near −3.5 and a small ε₂.", "From 1.85 eV to 2.74 eV, ε₁ is negative for one polarisation and positive for another, and that is the widest of several such stretches. But to count as hyperbolic it has to be larger in size than ε₂ in both, and no such range is 0.05 eV wide. Within that stretch it comes nearest at 2.08 eV, where ε is 3.2 + 21i along a, 0.37 + 21i along b and −5.2 + 24i along c."]}, "run_times": {"this_property": ["r²SCAN single point with independent-particle optics (18 atoms, 192 k-points, 48-point k-mesh for the optics, 313 bands, k·p interpolation between the k-points): 65 s on 16 vCPUs (Intel Xeon)."]}}